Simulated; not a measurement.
{"formula": "Pd6AlTe", "space_group": "P4/mmm", "property": "optical response and colour of a metal", "method": {"name": "r²SCAN", "program": "dft", "known_error": "In our tests on 21 metals, its reflectance near 633 nm missed the measured one by 4 percentage points in the median, but by 19 to 28 in copper, TiN and AuAl₂, and in an earlier test by 38 in VN."}, "notes": ["The spectrum is that of independent particles, without local fields or spin–orbit coupling. The free electrons' damping isn't calculated, but taken as 0.1 eV. The transitions between bands are smeared by 0.1 eV, and their lifetimes, which would smooth peaks and dips, are left out.", "A reflectance is a flat surface's at normal incidence, and the colour is that of its mirror reflection in daylight. They and ε are means over polarisations. The film is free-standing and has that mean ε, and the sunlight is AM1.5G. The sphere is far smaller than the wavelength, and a value for a range is a mean over photon energy.", "The lowest plasmon is taken as the first energy at which ε₁ rises through zero with an ε₂ under 2, or under 5 if that zero is sharp."], "structure": {"cell": {"a": 3.964, "c": 7.945}, "sites": [["Pd", "1a", 0, 0, 0], ["Pd", "1b", 0, 0, 0.5], ["Pd", "4i", 0, 0.5, 0.2354], ["Al", "1c", 0.5, 0.5, 0], ["Te", "1d", 0.5, 0.5, 0.5]], "relaxed_in": "r²SCAN", "starting_structure": "a calculated one from the Alexandria database"}, "values": {"unscreened_plasma_energy_of_free_electrons_eV": 3.19, "least_unscreened_plasma_energy_over_polarisations_eV": 2.18, "polarisation_of_plasmon_and_onset": "across c", "lowest_plasmon_eV": null, "interband_onset_eV": null, "reflectance_percent": {"450 nm": 61, "550 nm": 62, "633 nm": 63, "650 nm": 63}, "permittivity_at_633_nm": {"ε1": -4.0, "ε2": 32}, "interband_ε2": {"0.5 eV": 50, "0.75 eV": 43, "1 eV": 35, "1.25 eV": 35, "1.5 eV": 36, "2 eV": 31, "3 eV": 13, "5 eV": 6.0}, "plasmonic_quality_−ε1/ε2_at_633_nm": 0.13, "colour_CIELAB": {"L*": 83, "a*": 1, "b*": 1, "C*": 1}, "sunlight_absorbed_by_an_opaque_piece_percent": 39, "daylight_through_a_10_nm_film_percent": 17, "width_of_hyperbolic_range_eV": 0.0, "absorption_of_a_small_sphere_in_water_um2_per_um3": {"400 to 700 nm": 13, "700 to 1350 nm": 3.5}, "mean_interband_ε2_from_800_to_2500_nm": 39}, "ground_state": {"method": "r²SCAN", "program": "dft", "energy_above_hull_meV_per_atom": 64, "magnetic_order": "none"}, "notes_on_the_results": {"notes": ["The free electrons' plasma energy is 3.19 eV (3.6 across c and 2.2 along c). The plasmon is given for light polarised across c, where the crystal conducts best. That polarisation's ε₁ first rises through zero at 0.62 eV, but with an ε₂ of 57 that is too damped to count as a plasmon. That polarisation has no plasmon up to 24 eV.", "For light polarised across c, the ε₂ of the transitions between bands is already over 1 at 0.3 eV, the lowest energy that is looked at, so no onset is given.", "At 633 nm, depending on the polarisation, it reflects 62% across c and 66% along c, a contrast of 5 points by the unrounded values.", "The absorption of a small sphere of it in water has no strong, clear peak between 0.5 and 5 eV, but rises to 72 μm² per μm³ by 5 eV. The sphere's plasmon needs ε₁ near −3.5 and a small ε₂.", "From 1.64 eV to 1.93 eV, ε₁ is negative for one polarisation and positive for another, and that is the widest of several such stretches. But to count as hyperbolic it has to be larger in size than ε₂ in both, and no such range is 0.05 eV wide. Within that stretch it comes nearest at 1.81 eV, where ε is −5.3 + 30i across c and 8.4 + 45i along c."]}, "run_times": {"this_property": ["r²SCAN single point with independent-particle optics (8 atoms, 486 k-points, 134 bands, k·p interpolation between the k-points): 94 s on 4 vCPUs (AMD EPYC)."]}}